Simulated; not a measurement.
{"property": "capture of carriers at a defect's level", "host": "β-Si₃N₄", "formula": "Si3N4", "space_group": "P6_3/m", "defect": "a vacancy of N", "symbol": "v_N", "level": "(+3/+2)", "lies_on": "site 1 of N's 2 kinds (3 Si at a mean 1.73 Å in the crystal)", "series": ["Capture at the levels of v_N in β-Si₃N₄", "Capture at the (+3/+2) level of v_N in β-Si₃N₄, alone and with a neighbouring defect", "Capture at the (+3/+2) level of defects on a site of N in β-Si₃N₄", "Capture at the (+3/+2) level of a vacancy on an anion's site, in several hosts"], "method": "Every value is calculated by DFT, and not measured, in our plane-wave PAW DFT code. Each is under its method's name: the screened hybrid HSE06; DD-r²SCAN, which is r²SCAN with a share of 1/ε∞ = 0.248 of unscreened exact exchange; the middle-range hybrid HISS; or plain r²SCAN, whose gap is too narrow. The cell has 168 sites, on r²SCAN's lattice, with one mean-value k-point and smooth cutoffs centred on 480 eV (HSE06 and HISS) and 510 eV (DD-r²SCAN and r²SCAN). Each charge's start came from a search of many sites, shapes and spins in r²SCAN and HSE06, on an earlier build. HSE06 relaxed those starts. To find two states that a downhill path joins, one charge's structure is then given the other charge and relaxed. Each method relaxed both states at those spins, and followed each along the line through the minima, with closed shells kept unpolarised. Lower electronic states were searched for at both minima's structures, and not at the other points. The points take a looser SCF tolerance than the default, which moved a test's energy by under 0.2 meV. Where the carrier leaves its orbital on the defect, the difference of the two curves is extended as a straight line. Levels have Kumagai and Oba's correction (Phys. Rev. B 89, 195205), and count from that method's own band edges. The ions beyond the cell are added, as a second vibration that a point charge displaces, to the relaxation energies, Huang–Rhys factors, light, barriers and cross-sections. Cross-sections follow Alkauskas, Yan and Van de Walle (Phys. Rev. B 90, 075202), on each method's anharmonic curves. All take HSE06's electron–phonon coupling with the bands within 26 meV of the edge, uncorrected for the cell's charge, and a point charge's Sommerfeld factor at HSE06's harmonic mean mass. That analysis is by our own code. There is no spin–orbit coupling, dispersion term, vibrational entropy or narrowing of the gap by vibrations.", "lab_check": {"result": "This kind missed most of the marks that were set before it was compared with measurements. Only its levels passed. The figures are HSE06's, mostly for Si, Ge and GaN, and no gate oxide or silicon nitride was checked.", "levels": "Passed in HSE06 and DD-r²SCAN, and missed in the other two. 55 of 57 were found, and missed by 0.13 eV on average (10% of the gap), and by up to 0.67. DD-r²SCAN's missed by 0.13, HISS's by 0.18 and r²SCAN's by 0.28. Differences within a host missed by 0.14 eV, which is 90% of their mean size, though those over 0.2 eV had the right sign in 93% of pairs. The only three in oxides (Ga₂O₃ and ZnO) were all about 0.4 eV too shallow (34 to 71% of their depth). HSE06's gaps of GaN and AlN are 8% too narrow, and the other hybrids' 5 to 16% too wide. Oxides' gaps may be further off.", "relaxation_energies": "Missed. 20 were too large by 0.17 eV on average (53% of the measured mean), as an offset and not a factor, and the other hybrids' were larger still. In GaN about 0.07 eV of that comes from how the measured ones are defined. Changes within a host were good to 28%, and those over 0.1 eV had the right sign in 96% of pairs. Ten phonon energies were 37% too low, largely as they leave out the ions beyond the cell.", "light": "Missed. All 16 energies were too low, by 0.45 eV on average (17%; DD-r²SCAN's missed by 12% and HISS's by 11%) and by up to 1.3 in ZnO, though changes over 0.2 eV within a host all had the right sign. Ten widths in GaN were within 11% on average, but their order was unreliable.", "cross_sections": "Missed badly. 30 of 44 got a value. The 16 that release under three times their relaxation energy were off by a median factor of 10, and by up to 10⁵. The other 14 were off by a median factor of about 6,000, and by up to 10¹⁰ or more, nearly all too low, as were all 7 at attractive centres.", "barriers": "Missed. The cross-sections' own had a value for only 11, which missed by 0.02 eV on average, or as much as their size. Of the 16 classical barriers on the curves, 8 were under 0.1 eV, and the rest were 0.12 to 2.3 eV. So a high barrier or a small cross-section here doesn't show that the real capture is slow."}, "known_error": "A random sample, of 69 levels of 25 defects, was repeated in HSE06 in a cell about twice as large, at one k-point. In gaps over 2 eV the levels moved by 0.3% of the gap on average, the relaxation energies by 1.5% of their mean and the barriers by 5% of theirs. In narrower gaps those were 1.3%, 7% and 27%, the last mostly in a few cases. Cross-sections typically moved under twofold, but at worst by over 10⁵ (in Ge). By the later, fuller set of those repeats, about one in nine distances between the minima, and one in seven Huang–Rhys factors, moved by 10% or more. Searching 26 crossings in all coordinates changed their barriers by about 20% of their mean, and lowered 5 by over 0.1 eV. In a small cell, VASP's HSE06 repeated 172 sums of the two relaxation energies to 0.3% of their mean in the wider gaps, and to 0.5% in the narrower. In one more it ended in another electronic state, and was 55% higher. A barrier that rests on an extended curve is rough. Searching 61 defects again, with three times the random moves, found a lower state at 7 of their 183 stable charges (4%).", "definitions": "Q is the mass-weighted distance along the straight line from the higher charge's minimum (x = 0) to the lower's (x = 1). A charge's relaxation energy is its energy at the other's structure above its own minimum. Its phonon energy is from the cell's curvature along Q about that minimum, and its Huang–Rhys factor counts the phonons in its relaxation. A barrier on the curves is the least classical energy at which the two states meet, with the carrier at its band's edge. Tunnelling or a crossing off the line can make a real activation energy far lower, and a repulsive centre's field adds to it. Marcus's is (released − λ)²/4λ, for the mean relaxation energy λ, where the two are within twofold. A capture is inverted if it releases more than the final charge's relaxation energy. Light's energies are vertical ones, between the level and that band's edge. They're given where they lie in the gap and both charges keep the carrier on the defect, and don't show that it glows. A width is at half height, for a Gaussian. It takes one vibration along the line for all those in the cell, and so is narrower than they would give wherever soft and stiff ones both take part. A cross-section is for direct capture by many phonons alone, into one final structure, and is the coefficient over √(3kT/m), with the density-of-states mass. It leaves out capture through excited or hydrogen-like states, other vibrations, Auger capture and light, so a real one can be far larger. The carrier is taken to be in its band, though many oxides trap holes by themselves. A host's atom between the sites, with an empty site beside it, has sometimes just swung aside by about 1 Å, with its bonds whole. A small v is a vacancy.", "notes_with_values_in_HSE06_unless_they_name_another_method": ["Some of these results are doubtful; see the notes after them."], "band_gap_eV": {"HSE06": 5.77, "DD-r²SCAN": 6.95, "HISS": 6.62, "r²SCAN": 4.99}, "level_above_valence_band_eV": {"HSE06": 1.07, "DD-r²SCAN": 1.57, "HISS": 1.63, "r²SCAN": 0.3}, "distance_between_the_minima_u½Å": {"HSE06": 3.93, "DD-r²SCAN": 3.68, "HISS": 3.69, "r²SCAN": 3.87}, "longest_move_of_an_atom_Å": {"HSE06": 0.42, "DD-r²SCAN": 0.39, "HISS": 0.45, "r²SCAN": 0.41}, "part_of_each_relaxation_energy_from_ions_beyond_the_cell_eV": 0.21, "states": [{"charge": 3, "net_spin_μB": 0, "structure_in_HSE06": "A 3-fold site of N is empty.", "relaxation_energy_eV": {"HSE06": 1.77, "DD-r²SCAN": 1.79, "HISS": 1.9, "r²SCAN": 1.56}, "phonon_energy_meV": {"HSE06": 28, "DD-r²SCAN": 30, "HISS": 31, "r²SCAN": 28}, "Huang_Rhys_factor": {"HSE06": 57.0, "DD-r²SCAN": 54.0, "HISS": 57.0, "r²SCAN": 50.0}}, {"charge": 2, "net_spin_μB": 1, "structure_in_HSE06": "A 3-fold site of N is empty.", "relaxation_energy_eV": {"HSE06": 2.05, "DD-r²SCAN": 2.02, "HISS": 2.01, "r²SCAN": 2.01}, "phonon_energy_meV": {"HSE06": 36, "DD-r²SCAN": 37, "HISS": 38, "r²SCAN": 35}, "Huang_Rhys_factor": {"HSE06": 53.0, "DD-r²SCAN": 50.0, "HISS": 49.0, "r²SCAN": 53.0}}], "electron_capture": {"reaction": "v_N(+3) + e⁻ → v_N(+2)", "centre": "attractive", "energy_released_eV": {"HSE06": 4.7, "DD-r²SCAN": 5.38, "HISS": 5.0, "r²SCAN": 4.69}, "barrier_rests_on_an_extended_curve_in": "HSE06, DD-r²SCAN, HISS and r²SCAN", "Marcus's_barrier_eV": {"HSE06": 1.02, "DD-r²SCAN": 1.59, "HISS": 1.18, "r²SCAN": 1.18}, "emitted_light_eV": {"HSE06": 2.64, "DD-r²SCAN": 3.37, "HISS": 2.99, "r²SCAN": 2.68}, "its_width_at_0_K_eV": {"HSE06": 0.63, "DD-r²SCAN": 0.66, "HISS": 0.63, "r²SCAN": 0.64}, "doubts_on_the_cross_section": "An attractive centre often captures much faster through its hydrogen-like states.", "direct_multiphonon_cross_section_at_300_K_cm²": {"HSE06": "under 1e-24", "DD-r²SCAN": "under 1e-24", "HISS": "under 1e-24", "r²SCAN": "under 1e-24"}, "in_HSE06": {"coupling_eV_per_u½Å": 0.0012, "coupling_taken_at": "v_N(+2)", "Sommerfeld_factor_at_300_K": 43.0}}, "hole_capture": {"reaction": "v_N(+2) + h⁺ → v_N(+3)", "centre": "repulsive", "energy_released_eV": {"HSE06": 1.07, "DD-r²SCAN": 1.57, "HISS": 1.63, "r²SCAN": 0.3}, "barrier_on_the_curves_eV": {"HSE06": 0.09, "DD-r²SCAN": 0.01, "HISS": 0.01}, "Marcus's_barrier_eV": {"HSE06": 0.09, "DD-r²SCAN": 0.01, "HISS": 0.01, "r²SCAN": 0.31}, "absorbed_light_that_frees_the_carrier_eV": {"HSE06": 3.12, "DD-r²SCAN": 3.58, "HISS": 3.64, "r²SCAN": 2.31}, "doubts_on_the_cross_section": "A point charge overstates the repulsion of so heavy or weakly screened a carrier.", "direct_multiphonon_cross_section_at_300_K_cm²": {"HSE06": "under 1e-24", "DD-r²SCAN": 2.1e-24, "HISS": 1.8e-24, "r²SCAN": "under 1e-24"}, "in_HSE06": {"coupling_eV_per_u½Å": 0.0007, "coupling_taken_at": "v_N(+3)", "Sommerfeld_factor_at_300_K": 2.1e-07}}, "agreement_between_methods": {"the_level_lies": {"in the gap's lower half": "HSE06, DD-r²SCAN, HISS and r²SCAN"}, "the_lower_barrier_on_the_curves_is": {"the hole's": "HSE06, DD-r²SCAN, HISS and r²SCAN"}, "the_electron's_capture_is": {"inverted": "HSE06, DD-r²SCAN, HISS and r²SCAN"}, "the_hole's_capture_is": {"not inverted": "HSE06, DD-r²SCAN, HISS and r²SCAN"}, "range_of_λ_among_the_hybrids_as_percent_of_its_mean": 3}, "atoms_in_HSE06": {"orbital_that_takes_the_carrier": "By Löwdin's projections at x = 0.5 and one k-point, which can make like atoms differ, it has 20% on Si3 (mostly p), 20% on Si1 (mostly p) and 19% on Si2 (mostly p), and 1% on the half of the atoms that is furthest from the defect.", "bonds_and_near_distances_that_change_most_Å_from_+3_to_+2": ["Si1–Si3 4.214 → 3.491", "Si2–Si3 4.214 → 3.506", "Si1–Si2 4.214 → 3.508", "Si3–N3 1.655 → 1.678", "Si1–N2 1.655 → 1.677", "Si3–N6 1.659 → 1.681", "Si3–N5 1.659 → 1.682", "Si1–N7 1.659 → 1.681", "Si1–N4 1.659 → 1.681"], "shortest_distances_between_a_vacancy's_neighbours_Å": ["Si–Si 4.21 → 3.49 (3.00 in the perfect crystal)", "Si–Si 4.21 → 3.51 (3.00 in the perfect crystal)", "Si–Si 4.21 → 3.51 (3.00 in the perfect crystal)"], "columns": "atom | place at x = 0, in Å from the defect's middle | move to x = 1, in Å | moments at x = 0 and 1, in μB | Bader charges likewise", "nearest_atoms": ["Si1 | -0.27 -2.42 0.00 | 0.04 0.41 0.00 | 0.00 0.19 | 3.09 2.84", "Si2 | -1.96 1.44 0.00 | 0.33 -0.23 0.00 | 0.00 0.18 | 3.09 2.86", "Si3 | 2.23 0.98 0.00 | -0.38 -0.18 0.00 | 0.00 0.19 | 3.09 2.84", "N1 | -2.84 0.04 0.00 | 0.04 -0.03 0.00 | 0.00 0.04 | -2.37 -2.38", "N2 | 1.39 -2.48 0.00 | 0.01 0.05 0.00 | 0.00 0.04 | -2.37 -2.38", "N3 | 1.45 2.44 0.00 | -0.05 -0.02 0.00 | 0.00 0.04 | -2.37 -2.38", "N4 | -1.03 -2.30 1.47 | 0.00 0.06 -0.01 | 0.00 0.02 | -2.38 -2.38", "N5 | 2.51 0.26 1.47 | -0.05 -0.03 -0.01 | 0.00 0.02 | -2.38 -2.38", "N6 | 2.51 0.26 -1.47 | -0.05 -0.03 0.01 | 0.00 0.02 | -2.38 -2.38", "N7 | -1.03 -2.30 -1.47 | 0.00 0.06 0.01 | 0.00 0.02 | -2.38 -2.38"]}, "curves_in_HSE06": {"columns": "x | Q in u½Å | the cell's energy in eV above its own minimum, of v_N(+3) | of v_N(+2). Brackets mark a point that the curve leaves out, as one charge's electrons are changing their state there or before it, and a dash one that wasn't obtained.", "points": ["-1.28 | -5.02 | 2.623 | –", "-0.96 | -3.76 | 1.419 | –", "-0.64 | -2.50 | 0.608 | –", "-0.30 | -1.20 | 0.137 | (2.219)", "0.00 | 0.00 | 0.000 | 1.846", "0.25 | 0.98 | 0.094 | 1.120", "0.50 | 1.96 | 0.382 | 0.531", "0.75 | 2.95 | 0.873 | 0.141", "1.00 | 3.93 | 1.561 | 0.000", "1.25 | 4.92 | (2.363) | 0.156", "1.78 | 6.97 | – | (0.868)", "2.49 | 9.79 | – | (4.257)"]}, "host_crystal": {"primitive_cell_Å": ["0.0000 0.0000 -2.9061", "3.8027 -6.5865 0.0000", "-7.6055 0.0000 0.0000"], "supercell_matrix": [[0, 2, 1], [0, 1, -1], [-4, -1, 0]], "nearest_image_Å": 13.2, "means_over_directions_in_r²SCAN": {"optical_permittivity": 4.02, "static_permittivity": 7.75, "mean_longitudinal_optical_phonon_meV": 130}, "masses_of_one_band_and_valley_in_HSE06": {"electron": {"density_of_states": 0.71, "harmonic_mean": 0.47}, "hole": {"density_of_states": 1.0, "harmonic_mean": 0.96}}}, "notes_on_the_results": {"notes_with_values_in_HSE06_unless_they_name_another_method": ["v_N(+2) is never the lowest charge (a negative U), by at least 0.51 eV: +3 and +1 are equal at 0.56 eV from the valence band's edge.", "In r²SCAN the curves leave out one or more points at or between the minima, from where the energy or slope breaks from their trend, so barriers beyond that are less sure."]}, "run_times": ["HSE06 relaxation and search for lower electronic states in our DFT code, 3 runs (167 atoms): 15 to 23 s each on one H200.", "HSE06 in our DFT code: both charges' relaxations, the points of both curves, and the searches for lower electronic states (167 atoms): 128 s on one H200.", "HSE06 relaxation of the perfect supercell, and band edges in the primitive cell, in our DFT code (168 atoms): 27 s on one H200.", "HSE06 electron–phonon couplings with the band edges in our DFT code (167 atoms): 78 s on one H200.", "DD-r²SCAN in our DFT code: both charges' relaxations, the points of both curves, and the searches for lower electronic states (167 atoms): 132 s on one H200.", "DD-r²SCAN relaxation of the perfect supercell, and band edges in the primitive cell, in our DFT code (168 atoms): 17 s on one H200.", "HISS in our DFT code: both charges' relaxations, the points of both curves, and the searches for lower electronic states (167 atoms): 155 s on one H200.", "HISS relaxation of the perfect supercell, and band edges in the primitive cell, in our DFT code (168 atoms): 37 s on one H200.", "r²SCAN in our DFT code: both charges' relaxations, the points of both curves, and the searches for lower electronic states (167 atoms): 257 s on 32 vCPUs (AMD EPYC).", "r²SCAN relaxation of the perfect supercell, and band edges in the primitive cell, in our DFT code (168 atoms): 12 s on 32 vCPUs (AMD EPYC)."]}